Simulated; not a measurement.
{"formula": "ScMgRhIn3", "space_group": "Pmma", "property": "Bader charges", "method": {"name": "r²SCAN, with Bader's analysis of the density", "program": "our DFT code", "known_error": "In our tests on over 100 crystals, our DFT code's and VASP's mean charges of an element differed by 0.01 e in the median, and by about 0.3 e at most, in perchlorates, where our DFT code's match a calculation with all the electrons."}, "notes": ["Sites are numbered by element in the order of the structure's list, and are given only where an element's atoms differ by 0.05 e or more.", "A Bader charge is not an oxidation state: in a salt it's usually smaller, and in an alloy it also counts how the atoms share the space.", "Our own script averages the atoms' charges, and gives any maximum of the density on a bond between two like atoms of a non-metal or metalloid to those atoms.", "Electrons between the atoms, as in an electride, count as an atom's unless the density has a maximum there."], "values": {"mean_charges_e": {"Sc": 1.48, "Mg": 1.55, "Rh": -1.59, "In": -0.48}, "charges_of_unlike_sites_e": {"In1": -0.69, "In2": -0.38}, "mean_basin_volumes_Å3": {"Sc": 13.9, "Mg": 6.2, "Rh": 24.0, "In": 26.6}}, "structure": {"cell": {"a": 8.697, "b": 3.881, "c": 7.338}, "sites": [["Sc", "2e", 0.25, 0, 0.4171], ["Mg", "2a", 0, 0, 0], ["Rh", "2e", 0.25, 0, 0.7978], ["In", "2f", 0.25, 0.5, 0.0771], ["In", "4j", 0.0499, 0.5, 0.6855]], "relaxed_in": "r²SCAN", "starting_structure": "a calculated one, made by putting other elements into a structure from the Materials Project or the Crystallography Open Database and relaxing it with the learned potential PET-OMat"}, "ground_state": {"method": "r²SCAN", "program": "our DFT code", "energy_above_hull_meV_per_atom": 29, "magnetic_order": "none"}, "run_times": {"this_property": ["Our DFT code, r²SCAN single point with Bader charges (12 atoms, 360 k-points): 13 s on 16 vCPUs (AMD EPYC)."]}}